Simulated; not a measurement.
{"material": "Hf0.5Zr0.5O2 with Ce on 6.25% of the cation sites, as a (001) film at +3% biaxial strain", "series": ["Hf0.5Zr0.5O2 with 2 X on cation sites, in a cell of 32 formula units, as a (001) film at +3% strain: the element X changes", "Hf0.5Zr0.5O2 with 2 Ce on cation sites, in a cell of 32 formula units, as a (001) film: the strain changes", "Fluorite oxides with 2 Ce on cation sites, in a cell of 32 formula units, as a (001) film at +3% strain: the host changes"], "method": "Plane-wave PAW DFT in our DFT code, with static nuclei, in a neutral periodic cell of 32 formula units, Hf15Zr15Ce2O64. Structures were searched with the learned potential PET-MAD, which also proposed the steps, and relaxed on r²SCAN+rVV10's forces at the k-point (¼, ¼, ¼). Values in r²SCAN, PBEsol and LDA are each relaxed again in that functional, on its own lattice, and HSE06's are single points on the r²SCAN+rVV10 structures. Energies, gaps and charges are taken on four k-points that include Γ, after a search for lower electronic states, which also tries spin in the main method, and in the others if the gap is narrow. A gap is between the last filled and the first empty level there, a defect's included. The smooth cutoff is centred at 570 eV, or 510 eV in HSE06. The film is a bulk cell with no surfaces, whose plane is held at this strain from the same composition's stress-free polar phase (positive is tensile). It can stretch and shear out of that plane. The polar phase's long axis is a, its polar and spacer layers alternate along b, and its polar axis is c. Space groups are those of the pure oxides. The starting state was tested for a plateau by relaxing its atoms further, towards 0.001 eV/Å, and then its cell if they moved, and any fall of over 0.5 meV per formula unit was kept. The reversed states and any minimum on a route weren't tested so. The cations are in one fixed quasi-random arrangement. Coordinations are Hoppe's effective ones, with their weighted bond lengths. The dopants' and vacancies' sites aren't searched again in the reversed state, so it can differ in energy. Uniform reversal is a climbing elastic band on which the rows of anions along c are held in step, as is the ions' net shift along a and b. The atoms are otherwise free. A barrier is its top over the starting state. That top wasn't tested for a second unstable direction, so a lower way may lie beside it. The polarisation is half the charge that a reversal moves along c, by Berry phases. Those phases, and the images' and the reversed state's energies, are at (¼, ¼, ¼). The steepest slope is the field along c at which the band's own path would run downhill throughout. Nothing is relaxed in a field, so it only estimates the intrinsic coercive field. Real films switch by nuclei and moving walls, at lower fields. The free path holds no atoms, and its barrier depends on the cell's size. It was searched with PET-MAD, on which its way between the saddles rests. The other methods have only the saddle that is highest in the main one.", "known_errors": ["The checks against measurements give mean differences, for r²SCAN+rVV10 unless another method is named. Our marks were set beforehand. A value's is in brackets, and changes between compositions or stresses have to be within 50% of their size, with 80% going the right way.", "The polarisation by the tetragonal route, against spontaneous ones inferred from Y-doped HfO2 films: 12% off on 3 values (mark 20%). This met our marks.", "That polarisation, against √3 times the remanent one of (111) HfO2 films with Ce, Y or Zr: 2.1 times as large on 5 values (mark 20%); the changes are 46% off; 2 of 2 go the right way. This missed our marks. A remanent value counts only the part of a film that is polar and switches.", "The steepest slope of a uniform reversal's energy against its polarisation, on the route where it's least, against the coercive fields along c of (111) HfO2 films with Ce, Y or Zr: 7.7 times as large on 5 values (mark 50%). This missed our marks. Films switch by nuclei and moving walls.", "Barriers have no measured values. Other dopants weren't checked, nor the effects of vacancies or strain.", "VASP's r²SCAN+rVV10 differs by 4% on 22 barriers (of 74 meV per formula unit on average).", "In undoped crystals, on 24 barriers (of 106 meV per formula unit on average), the differences from the RPA are 5% for r²SCAN+rVV10, 7% for r²SCAN, 5% for PBEsol, 9% for LDA and 12% for HSE06.", "The free path is searched twice, the second time harder, and the lower sound one is kept. ", "Our DFT code warns that the Berry phases' mesh is coarse, but 2×2×4 k-points changed 15 polarisations by 0.3% at most.", "Another quasi-random arrangement of the dopants changed 48 uniform barriers by 11% on average, and 37 meV per formula unit at most."], "doubts": ["Some of these results are doubtful; see the notes after them."], "starting_state": {"r²SCAN+rVV10": {"a_b_c_A": [5.428, 5.219, 5.008], "angles_deg": [89.6, 90.1, 90.0], "volume_per_cation_site_A3": 35.47, "by_element": {"Ce": {"coordination": 6.6, "bond_A": 2.288, "bader_charge_e": 2.42}, "Hf": {"coordination": 6.4, "bond_A": 2.145, "bader_charge_e": 2.73}, "Zr": {"coordination": 6.4, "bond_A": 2.158, "bader_charge_e": 2.69}, "O": {"coordination": 3.2, "bond_A": 2.158, "bader_charge_e": -1.35}}, "mean_anion_shifts_from_fluorite_A": {"tetragonal_along_a": 0.395, "polar_along_c": 0.237, "antipolar_along_c": 0.256}, "mean_stress_in_the_plane_GPa": 11.0}, "gap_eV": {"r²SCAN+rVV10": 2.23, "HSE06": 3.8}}, "uniform_reversal": {"by the tetragonal structure": {"motion": "The threefold oxygens go back through their fluorite sites, and the same layers end polar.", "barrier_meV_per_formula_unit": {"r²SCAN+rVV10": 36.0, "PBEsol": 35.9, "HSE06": 29.1}, "polarisation_uC_per_cm2": {"r²SCAN+rVV10": 38.7, "r²SCAN": 34.5, "PBEsol": 39.4, "LDA": 44.1}, "reversed_state's_energy_meV_per_formula_unit": {"r²SCAN+rVV10": 3.1, "r²SCAN": 3.2, "PBEsol": 2.9, "LDA": 2.9}, "no_field": "In r²SCAN+rVV10, r²SCAN, PBEsol and LDA the band takes another way, or is too irregular for one.", "r²SCAN+rVV10": {"tetragonal_minimum": "none, so the band may pass by other structures", "note": "A structure on the way lies below both polar states, so they're only metastable against it.", "anions'_mean_travel_against_the_cations_A": 0.474, "effective_charge_of_an_anion_over_that_travel_e": -1.81, "images": {"charge_switched_uC_per_cm2": [0.0, 4.5, 8.0, 12.7, 17.1, 21.8, 26.8, 31.4, 39.6, 37.7, 37.4, 37.2, 37.2, 37.5, 37.8, 37.5, 36.5, 36.4, 39.0, 43.9, 49.3, 54.0, 58.5, 62.8, 67.0, 71.2, 77.3], "energy_meV_per_formula_unit": [0.0, 3.0, 5.7, 3.3, -5.2, -16.7, -31.2, -49.2, -81.7, -46.3, -22.5, 0.6, 17.7, 26.1, 26.9, 26.8, 23.9, 18.8, 16.4, 19.5, 28.3, 34.8, 35.8, 30.2, 18.2, 7.8, 3.1], "largest_force_left_eV_per_A": 0.08}}, "top": {"r²SCAN+rVV10": {"a_b_c_A": [5.428, 5.219, 5.036], "angles_deg": [90.5, 91.0, 90.0], "volume_per_cation_site_A3": 35.66, "by_element": {"Ce": {"coordination": 6.7, "bond_A": 2.29, "bader_charge_e": 2.42}, "Hf": {"coordination": 5.8, "bond_A": 2.105, "bader_charge_e": 2.73}, "Zr": {"coordination": 5.8, "bond_A": 2.133, "bader_charge_e": 2.69}, "O": {"coordination": 2.9, "bond_A": 2.127, "bader_charge_e": -1.35}}, "mean_anion_shifts_from_fluorite_A": {"tetragonal_along_a": 0.387, "polar_along_c": -0.118, "antipolar_along_c": -0.117}, "mean_stress_in_the_plane_GPa": 7.7}, "gap_eV": {"r²SCAN+rVV10": 2.35, "HSE06": 3.87}}}, "with the layers changing roles": {"motion": "The spacer layers turn polar as the polar ones turn into spacers. Halfway is the Pbcn structure, or the tetragonal one where the antipolar shift vanishes.", "barrier_meV_per_formula_unit": {"r²SCAN+rVV10": 7.4, "r²SCAN": 1.2, "PBEsol": 5.4}, "HSE06_along_the_band": {"about": "The r²SCAN+rVV10 top is image 11, where the start is 0. HSE06 was run on each inner image whose r²SCAN+rVV10 energy over the start is positive and exceeds 80% of HSE06's at that top, and its highest counts as its top. Its own path wasn't relaxed.", "energy_by_image_meV_per_formula_unit": {"1": -0.5, "2": -0.6, "3": -0.4, "4": -0.5, "5": -1.5, "11": -3.7}}, "polarisation_uC_per_cm2": {"r²SCAN+rVV10": 38.5, "r²SCAN": 34.2, "PBEsol": 39.2, "LDA": 44.0}, "steepest_slope_as_a_field_there_and_back_MV_per_cm": {"r²SCAN+rVV10": [21.3, 31.9], "r²SCAN": [23.6, 36.0], "PBEsol": [24.2, 34.1]}, "reversed_state's_energy_meV_per_formula_unit": {"r²SCAN+rVV10": -0.2, "r²SCAN": -0.3, "PBEsol": -0.2, "LDA": -0.1}, "no_field": "In LDA the band takes another way, or is too irregular for one.", "antipolar_shift_near_halfway_A": {"r²SCAN+rVV10": 0.28, "r²SCAN": 0.28, "PBEsol": 0.28, "LDA": 0.3}, "r²SCAN+rVV10": {"note": "A structure on the way lies below both polar states, so they're only metastable against it.", "anions'_mean_travel_against_the_cations_A": 0.472, "effective_charge_of_an_anion_over_that_travel_e": -1.8, "images": {"charge_switched_uC_per_cm2": [0.0, 1.1, 2.9, 4.8, 6.7, 8.4, 18.1, 27.8, 34.6, 46.4, 57.3, 66.2, 77.0], "energy_meV_per_formula_unit": [0.0, 0.5, 2.1, 4.3, 6.2, 6.9, -4.3, -32.8, -76.8, -44.4, -3.2, 7.4, -0.2], "largest_force_left_eV_per_A": 0.06}}, "top": {"r²SCAN+rVV10": {"a_b_c_A": [5.428, 5.219, 5.049], "angles_deg": [89.5, 92.6, 90.0], "volume_per_cation_site_A3": 35.72, "by_element": {"Ce": {"coordination": 6.6, "bond_A": 2.284, "bader_charge_e": 2.42}, "Hf": {"coordination": 6.0, "bond_A": 2.117, "bader_charge_e": 2.73}, "Zr": {"coordination": 6.2, "bond_A": 2.143, "bader_charge_e": 2.69}, "O": {"coordination": 3.1, "bond_A": 2.139, "bader_charge_e": -1.35}}, "mean_anion_shifts_from_fluorite_A": {"tetragonal_along_a": 0.412, "polar_along_c": -0.173, "antipolar_along_c": 0.25}, "mean_stress_in_the_plane_GPa": 7.9}, "gap_eV": {"r²SCAN+rVV10": 2.26, "HSE06": 3.82}}}, "across the cation planes": {"motion": "The threefold oxygens go on through a plane of cations, by the Pbcm structure. That moves charge the opposite way to the other two routes.", "barrier_meV_per_formula_unit": {"r²SCAN+rVV10": 157.8, "r²SCAN": 182.8, "PBEsol": 158.6, "LDA": 139.8, "HSE06": 204.0}, "polarisation_uC_per_cm2": {"r²SCAN+rVV10": 74.6, "r²SCAN": 78.2, "PBEsol": 74.2, "LDA": 71.2}, "steepest_slope_as_a_field_there_and_back_MV_per_cm": {"r²SCAN+rVV10": [14.4, 14.4], "r²SCAN": [15.9, 15.8], "PBEsol": [14.8, 14.6], "LDA": [13.9, 13.9]}, "reversed_state's_energy_meV_per_formula_unit": {"r²SCAN+rVV10": 0.2, "r²SCAN": 0.3, "PBEsol": 0.1, "LDA": 0.1}, "r²SCAN+rVV10": {"anions'_mean_travel_against_the_cations_A": 0.78, "effective_charge_of_an_anion_over_that_travel_e": -2.12, "images": {"charge_switched_uC_per_cm2": [0.0, 9.0, 19.6, 34.2, 53.1, 74.5, 96.3, 115.3, 129.7, 140.4, 149.2], "energy_meV_per_formula_unit": [0.0, 9.0, 36.5, 82.5, 133.9, 157.6, 133.1, 81.2, 35.8, 8.8, 0.2], "largest_force_left_eV_per_A": 0.04}}, "top": {"r²SCAN+rVV10": {"a_b_c_A": [5.428, 5.219, 4.809], "volume_per_cation_site_A3": 34.06, "by_element": {"Ce": {"coordination": 6.9, "bond_A": 2.309, "bader_charge_e": 2.4}, "Hf": {"coordination": 6.5, "bond_A": 2.16, "bader_charge_e": 2.73}, "Zr": {"coordination": 6.5, "bond_A": 2.176, "bader_charge_e": 2.68}, "O": {"coordination": 3.2, "bond_A": 2.166, "bader_charge_e": -1.34}}, "mean_anion_shifts_from_fluorite_A": {"tetragonal_along_a": 0.375, "polar_along_c": 0.601, "antipolar_along_c": 0.601}, "mean_stress_in_the_plane_GPa": 13.4}, "gap_eV": {"r²SCAN+rVV10": 1.77, "HSE06": 3.33}}}}, "easiest_uniform_route": {"r²SCAN+rVV10": "with the layers changing roles", "PBEsol": "with the layers changing roles"}, "lowest_free_path_found": {"search": "PET-MAD relaxed 14 paths, towards 3 reversed states. The one that was kept, by its r²SCAN+rVV10 top, began as the route with the layers changing roles, taken as a moving front. It has 2 high summits in PET-MAD, of which r²SCAN+rVV10 refined 1.", "barrier_meV_per_formula_unit": {"r²SCAN+rVV10": 6.2, "r²SCAN": 0.6, "PBEsol": 4.8, "LDA": 11.2}, "note": "Its rows of oxygen are in step at its top, as at a saddle of uniform reversal, though a single atom can lead the motion there.", "PET-MAD": {"deepest_well_on_the_way_under_both_polar_states_meV_per_formula_unit": 90}, "r²SCAN+rVV10": {"barrier_eV_per_cell": 0.2, "rows_of_oxygen_at_the_top": {"under a fifth of the way": 16, "on their way": 0, "over four fifths of the way": 0}}, "top": {"r²SCAN+rVV10": {"a_b_c_A": [5.428, 5.219, 5.036], "angles_deg": [89.4, 92.2, 90.0], "volume_per_cation_site_A3": 35.64, "by_element": {"Ce": {"coordination": 6.6, "bond_A": 2.285, "bader_charge_e": 2.42}, "Hf": {"coordination": 6.3, "bond_A": 2.136, "bader_charge_e": 2.73}, "Zr": {"coordination": 6.0, "bond_A": 2.135, "bader_charge_e": 2.69}, "O": {"coordination": 3.1, "bond_A": 2.144, "bader_charge_e": -1.35}}, "mean_anion_shifts_from_fluorite_A": {"tetragonal_along_a": 0.405, "polar_along_c": 0.188, "antipolar_along_c": 0.247}, "mean_stress_in_the_plane_GPa": 8.9}, "gap_eV": {"r²SCAN+rVV10": 2.3, "HSE06": 3.85}}}, "changes": {"from": "Hf0.5Zr0.5O2 with Ce on 6.25% of the cation sites, as a (001) film at 0% biaxial strain", "the barrier to uniform reversal by the tetragonal structure, in meV per formula unit": {"r²SCAN+rVV10": -17.1, "PBEsol": -13.4, "HSE06": -21.7, "methods_agree_on_the_sign": "yes among these, but there is no value in r²SCAN and LDA"}, "the barrier to uniform reversal with the layers changing roles, in meV per formula unit": "Not compared, as the two cases' bands pass by different structures halfway.", "the barrier to uniform reversal across the cation planes, in meV per formula unit": {"r²SCAN+rVV10": 9.2, "r²SCAN": 20.7, "PBEsol": 6.2, "LDA": -8.5, "HSE06": 23.0, "methods_agree_on_the_sign": "no"}, "the barrier on the lowest free path found, in meV per formula unit": {"r²SCAN+rVV10": -32.6, "r²SCAN": -39.2, "PBEsol": -31.4, "LDA": -27.4, "methods_agree_on_the_sign": "yes", "note": "The two paths lead to different reversed states, by different routes, which the methods can rank differently. The two paths differ in kind, as only one has its rows in step at its top."}, "the polarisation that reverses by the tetragonal structure, in μC/cm²": {"r²SCAN+rVV10": -12.6, "r²SCAN": -14.7, "PBEsol": -12.2, "LDA": -9.4, "methods_agree_on_the_sign": "yes"}, "the polarisation that reverses across the cation planes, in μC/cm²": {"r²SCAN+rVV10": 5.9, "r²SCAN": 8.0, "PBEsol": 5.4, "LDA": 2.4, "methods_agree_on_the_sign": "yes"}}, "r²SCAN+rVV10_structure_at_the_top_with_the_layers_changing_roles": {"cell_A": [[10.857, 0.0, 0.0], [0.0, 10.437, 0.0], [-0.464, 0.081, 10.087]], "fractional_positions": {"Ce": "0.0070 0.0041 0.0235; 0.2411 0.4969 0.2747", "Hf": "0.0197 0.0043 0.5203; 0.9788 0.2616 0.7769; 0.0183 0.5060 0.5227; 0.9834 0.7643 0.2803; 0.2717 0.2462 0.5198; 0.2680 0.7517 0.5274; 0.4899 0.2605 0.2804; 0.4811 0.2615 0.7810; 0.5141 0.4973 0.0293; 0.5187 0.5061 0.5225; 0.4870 0.7660 0.2805; 0.7302 0.9857 0.7824; 0.7682 0.2534 0.0284; 0.7659 0.2440 0.5205; 0.7652 0.7471 0.0248", "Zr": "0.9872 0.2673 0.2867; 0.0080 0.5015 0.0223; 0.9794 0.7575 0.7761; 0.2391 0.9888 0.2825; 0.2322 0.9905 0.7788; 0.2688 0.2487 0.0208; 0.2302 0.4898 0.7819; 0.2653 0.7563 0.0259; 0.5163 0.0011 0.0237; 0.5178 0.0035 0.5260; 0.4811 0.7580 0.7837; 0.7366 0.9911 0.2799; 0.7366 0.4920 0.2814; 0.7280 0.4850 0.7817; 0.7631 0.7484 0.5227", "O": "0.1894 0.1002 0.1128; 0.0808 0.1013 0.3552; 0.1860 0.0974 0.6040; 0.0838 0.1088 0.8507; 0.0960 0.3723 0.1576; 0.1395 0.3579 0.4157; 0.0813 0.3828 0.6659; 0.1422 0.3614 0.9089; 0.1757 0.6014 0.0960; 0.0777 0.6106 0.3631; 0.1823 0.6007 0.6085; 0.0690 0.5979 0.8547; 0.1090 0.8612 0.1651; 0.1462 0.8667 0.4147; 0.0888 0.8767 0.6613; 0.1407 0.8609 0.9050; 0.4397 0.1512 0.1126; 0.3348 0.1504 0.3578; 0.4350 0.1528 0.6114; 0.3315 0.1472 0.8622; 0.3608 0.3762 0.1521; 0.4012 0.3844 0.4124; 0.3327 0.3695 0.6632; 0.3931 0.3906 0.9054; 0.4288 0.6468 0.1173; 0.3355 0.6628 0.3652; 0.4318 0.6509 0.6114; 0.3219 0.6522 0.8602; 0.3546 0.8821 0.1604; 0.3963 0.8934 0.4089; 0.3425 0.8772 0.6616; 0.3909 0.8883 0.9093; 0.6870 0.0978 0.1092; 0.5859 0.1063 0.3632; 0.6858 0.0976 0.6131; 0.5773 0.0983 0.8566; 0.6039 0.3679 0.1597; 0.6457 0.3642 0.4100; 0.5828 0.3784 0.6623; 0.6396 0.3554 0.9082; 0.6792 0.5977 0.1097; 0.5810 0.6063 0.3609; 0.6815 0.5973 0.6111; 0.5712 0.5972 0.8637; 0.6008 0.8707 0.1587; 0.6427 0.8643 0.4067; 0.5914 0.8729 0.6611; 0.6399 0.8572 0.9084; 0.9311 0.1674 0.1171; 0.8322 0.1507 0.3598; 0.9349 0.1524 0.6078; 0.8324 0.1383 0.8711; 0.8498 0.3895 0.1582; 0.8928 0.3937 0.4118; 0.8310 0.3657 0.6642; 0.8889 0.3825 0.9075; 0.9320 0.6561 0.1112; 0.8284 0.6538 0.3567; 0.9289 0.6500 0.6081; 0.8232 0.6403 0.8657; 0.8492 0.8795 0.1593; 0.8954 0.8916 0.4084; 0.8375 0.8737 0.6598; 0.8818 0.8774 0.9027"}}, "notes_on_the_results": {"doubts": ["In r²SCAN+rVV10 the band by the tetragonal structure passes through a structure 82 meV per formula unit below both polar states. The barrier that is given counts from the start, and the climb out of that structure is larger.", "In r²SCAN the band by the tetragonal structure falls into another phase, and has its top between two forms of that, so its top (26.8 meV per formula unit) isn't counted as this route's barrier.", "In LDA the band by the tetragonal structure falls into another phase, and has its top between two forms of that, so its top (39.1 meV per formula unit) isn't counted as this route's barrier.", "In r²SCAN+rVV10 the band with the layers changing roles passes through a structure 76 meV per formula unit below both polar states. The barrier that is given counts from the start, and the climb out of that structure is larger.", "On the route with the layers changing roles none of HSE06's inner points lies above the start, so it's given no barrier.", "In LDA the band with the layers changing roles settled on another way than in r²SCAN+rVV10, so its top (13.3 meV per formula unit) isn't counted as this route's barrier.", "In PET-MAD the free path passes through a structure 90 meV per formula unit below both polar states. The barrier that is given counts from the start, and the climb out of that structure is larger.", "The structure found as the free path's top lies no higher than an end of its path in HSE06 (-2.1 meV per formula unit), so it's no top there, and isn't given as a barrier."]}, "run_times": ["tighter r²SCAN+rVV10 relaxations of the phases in our DFT code, 5 runs (96 atoms): 59 to 79 s each on 8 vCPUs (AMD EPYC, Intel Xeon).", "one route's r²SCAN+rVV10 relaxations and elastic bands in our DFT code, with starts and steps from PET-MAD, 3 runs (96 atoms): 1,270 to 3,886 s each on 8 vCPUs (AMD EPYC, Intel Xeon).", "a search for paths with PET-MAD, and its r²SCAN+rVV10 saddles in our DFT code, 2 runs (96 atoms): 1,160 to 1,338 s each on 16 vCPUs (Intel Xeon).", "r²SCAN+rVV10 single points in our DFT code, with a search for lower electronic states and Bader charges (96 atoms): 3,501 s on 8 vCPUs (Intel Xeon).", "the phases, bands and saddle relaxed again in r²SCAN, in our DFT code, with steps from PET-MAD (96 atoms): 12,439 s on 8 vCPUs (Intel Xeon).", "tighter r²SCAN relaxations of the phases in our DFT code (96 atoms): 315 s on 8 vCPUs (AMD EPYC).", "r²SCAN single points in our DFT code, with a search for lower electronic states (96 atoms): 811 s on 8 vCPUs (AMD EPYC).", "the phases, bands and saddle relaxed again in PBEsol, in our DFT code, with steps from PET-MAD (96 atoms): 2,451 s on 8 vCPUs (Intel Xeon).", "tighter PBEsol relaxations of the phases in our DFT code (96 atoms): 328 s on 8 vCPUs (AMD EPYC).", "PBEsol single points in our DFT code, with a search for lower electronic states (96 atoms): 848 s on 8 vCPUs (Intel Xeon).", "the phases, bands and saddle relaxed again in LDA, in our DFT code, with steps from PET-MAD (96 atoms): 4,682 s on 8 vCPUs (AMD EPYC).", "tighter LDA relaxations of the phases in our DFT code (96 atoms): 237 s on 8 vCPUs (AMD EPYC).", "LDA single points in our DFT code, with a search for lower electronic states (96 atoms): 630 s on 8 vCPUs (AMD EPYC).", "HSE06 single points in our DFT code, with a search for lower electronic states (96 atoms): 7,207 s on 16 vCPUs (Intel Xeon).", "r²SCAN+rVV10 single points in our DFT code, with a search for lower electronic states and Berry phases (96 atoms): 3,471 s on 8 vCPUs (AMD EPYC).", "r²SCAN single points in our DFT code, with a search for lower electronic states and Berry phases (96 atoms): 4,761 s on 8 vCPUs (AMD EPYC 9755).", "PBEsol single points in our DFT code, with a search for lower electronic states and Berry phases (96 atoms): 4,308 s on 8 vCPUs (AMD EPYC).", "LDA single points in our DFT code, with a search for lower electronic states and Berry phases (96 atoms): 2,377 s on 8 vCPUs (Intel Xeon).", "HSE06 single points in our DFT code, with a search for lower electronic states (96 atoms): 86 s on one H100."]}